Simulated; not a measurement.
{"formula": "Cs2RbSrBr5", "space_group": "Immm", "property": "spin–orbit splittings at the band edges", "method": {"name": "r²SCAN with spin–orbit coupling", "program": "dft", "known_error": "In our tests on 11 semiconductors with no atom heavier than tellurium, r²SCAN's split-off energies were typically 5% under the measured ones (in Carrier and Wei, arXiv:cond-mat/0403409), while its gaps are usually too narrow, and its spin splittings have had only one test against measurement (Sakano et al., arXiv:1205.3005)."}, "notes": ["The bands, and so the gap, were made self-consistent with spin–orbit coupling, with no atom moved.", "The crystal has an inversion, which with time reversal keeps every level twofold, so no band's spins are split.", "The remaining notes are on the crystal's structure and ground state.", "The gap of a halide in r²SCAN+rVV10 is typically 25 to 35% too narrow, by our tests."], "structure": {"cell": {"a": 5.738, "b": 8.081, "c": 17.344}, "sites": [["Cs", "4i", 0, 0, 0.2949], ["Rb", "2b", 0, 0.5, 0.5], ["Sr", "2d", 0.5, 0, 0.5], ["Br", "2c", 0.5, 0.5, 0], ["Br", "8l", 0, 0.2427, 0.1252]], "relaxed_in": "r²SCAN+rVV10", "starting_structure": "a calculated one from the Alexandria database"}, "values": {"r²SCAN_gap_without_the_coupling_eV": 4.33, "r²SCAN_gap_with_the_coupling_eV": 4.26, "valence_top_at": "Γ", "conduction_bottom_at": "Γ", "valence_spin_splitting_meV": 0, "valence_spin_splitting_coefficient_α_eV_Å": 0, "conduction_spin_splitting_meV": 0, "conduction_spin_splitting_coefficient_α_eV_Å": 0}, "ground_state": {"method": "r²SCAN+rVV10", "program": "dft", "energy_above_hull_meV_per_atom": 87, "magnetic_order": "none"}, "notes_on_the_results": {"notes": ["Without the coupling, neither edge is a threefold level that lies clear of the other bands, so no split-off energy is given."]}, "run_times": {"this_property": ["r²SCAN single point, 2 runs (9 atoms): 5 s (24 k-points) and 15 s (120 k-points) on 4 vCPUs (Intel Xeon).", "r²SCAN single point with band energies, 2 runs (9 atoms, 24 k-points): 9 s (bands at 4 k-points) and 24 s (bands at 58 k-points) on 4 vCPUs (Intel Xeon).", "r²SCAN+SOC single point with band energies (9 atoms, 24 k-points, with a search for the band edges over many further k-points): 19 s on 16 vCPUs (Intel Xeon).", "Together these used 8.6 vCPU-minutes."]}}